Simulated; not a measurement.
{"formula": "C6H12Cl2CuN4O4", "space_group": "P2_1/c", "property": "refractive index and optical absorption", "method": {"name": "r²SCAN+rVV10 by independent particles, moved to HSE06's gap, without excitons, local fields, phonons or spin–orbit coupling", "program": "dft", "known_error": "We have no test on magnets, and in our tests on 54 other crystals with direct gaps over 1.2 eV, it missed the refractive index measured below the gap by 3% on average."}, "notes": ["The onsets share the error of HSE06's gap. In our tests on nine magnetic oxides of copper, HSE06's gap was always wider than the measured one, by 1.4 eV on average.", "The remaining notes are on the crystal's structure and ground state.", "r²SCAN binds monovalent Cu in oxides too weakly against divalent Cu and the metal, by about 0.1 eV for each Cu atom in our test against measurement. So it makes Cu₂O unstable against CuO and Cu, though the real one is stable. r²SCAN binds monovalent Cu in halides too weakly against divalent Cu and the metal, by 0.3 to 0.5 eV for each Cu atom in our tests against measurement. So it makes the real CuCl, CuBr and CuI unstable, and halides with less Cu too stable.", "Without a U, the gap in r²SCAN+rVV10 of a compound with moments on an open d shell can be several times too narrow.", "r²SCAN+rVV10 can choose the wrong magnetic order, or give one to a crystal that really has none."], "caution": "Some of these results are doubtful; see the notes after them.", "structure": {"cell": {"a": 8.265, "b": 7.292, "c": 10.769, "beta": 119.3}, "sites": [["Cu", "2a", 0, 0, 0], ["C", "4e", 0.166, 0.1748, 0.4576], ["C", "4e", 0.2162, 0.0278, 0.8603], ["C", "4e", 0.2991, 0.2025, 0.9404], ["O", "4e", 0.0515, 0.238, 0.4922], ["O", "4e", 0.1012, 0.5669, 0.3771], ["N", "4e", 0.1809, -0.0023, 0.443], ["N", "4e", 0.2757, 0.5267, 0.273], ["H", "4e", 0.0973, 0.5921, 0.9578], ["H", "4e", 0.2571, 0.5464, 0.8977], ["H", "4e", 0.2493, 0.6574, 0.2336], ["H", "4e", 0.3712, 0.2227, 0.3943], ["H", "4e", 0.3801, 0.0403, 0.7669], ["H", "4e", 0.4005, 0.1618, 0.0497], ["Cl", "4e", 0.3491, 0.5591, 0.731]], "relaxed_in": "r²SCAN+rVV10", "starting_structure": "a measured one from the Crystallography Open Database"}, "values": {"refractive_index_at_long_wavelengths": 1.64, "electronic_permittivity": 2.69, "refractive_index_at_589_nm": 1.66, "refractive_index_at_589_nm_by_polarisation": {"at 54° from c": 1.54, "along b": 1.67, "at 25° from a": 1.76}, "birefringence_at_long_wavelengths": 0.208, "birefringence_at_589_nm": 0.222, "abbe_number": 49, "onset_of_direct_absorption_at_1_per_μm_eV": 3.88, "onset_above_band_gap_eV": 0.0, "onset_of_direct_absorption_at_10_per_μm_eV": 5.66, "direct_absorption_at_589_nm_per_μm": 0, "efficiency_of_an_ideal_solar_cell_0.5_μm_thick_by_direct_absorption_percent": 0.1}, "ground_state": {"method": "r²SCAN+rVV10", "program": "dft", "energy_above_hull_meV_per_atom": 103, "magnetic_order": "ferromagnetic", "kind_of_order_is_decided_in_this_method": false}, "notes_on_the_results": {"notes": ["Every transition is moved up by 2.40 eV, which makes the least direct gap 3.88 eV, as in HSE06. That is also its band gap.", "The transition across r²SCAN+rVV10's least direct gap, at Γ, is forbidden or nearly so: its Kane energy 2|p|²/m is under 0.01 eV. No transition at that point up to 3.0 eV higher has a mean Kane energy of 1 eV.", "Some polarisation reaches 1 per μm at 3.88 eV, but from 4.00 to 4.82 eV none does, and only at 6.25 eV do they all. The first polarisation lies at 4° from a and the last at 56° from a, 60° apart. In between, the strongest absorption falls back to 0.00 per μm, at 4.13 eV.", "Up to 11 eV, the mean ε₂, smoothed by 0.1 eV, has 5 peaks, of which the lowest in energy and the most prominent are 0.32 at 5.1 eV, 0.59 at 6.6 eV, 2.3 at 8.0 eV and 1.9 at 9.5 eV.", "The shift exceeds the gap that it corrects, so the strength of the absorption near the edge is uncertain. Where that absorption is strong, the index is uncertain too, even at long wavelengths. In a magnet one shift for all transitions is crude, and those within an ion's own shell, which colour many such crystals, are missing. Local fields, which are strong in a molecule or a molecular ion, would lower the index most along its bonds, and can halve the birefringence, though they hardly changed a carbonate's.", "A weaker band lies below the main absorption, and the onset at 1 per μm may be either's.", "The remaining notes are on the crystal's structure and ground state.", "The magnetic order is undecided, since the lowest states are too close to rank with confidence."]}, "run_times": {"this_property": ["HSE06 single point with band energies (58 atoms, 18 k-points, bands at 7 k-points, spin-polarised): 83 s on 32 vCPUs (Intel Xeon).", "r²SCAN+rVV10 single point with independent-particle optics (58 atoms, 72 k-points, 36-point k-mesh for the optics, 253 bands, k·p interpolation between the k-points, spin-polarised): 1.8 min on 16 vCPUs (Intel Xeon).", "r²SCAN+rVV10 single point with independent-particle optics (58 atoms, 72 k-points, 1 k-point for the optics, 69 empty bands, spin-polarised): 2.3 min on 16 vCPUs (Intel Xeon).", "Together these used 1.8 vCPU-hours."]}}